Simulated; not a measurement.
{"formula": "Au9InSn2", "space_group": "P-1", "property": "electric field gradients and quadrupole couplings", "method": {"name": "r²SCAN", "program": "dft", "known_error": "These runs use's own PAW data, which differ from the ground state's."}, "notes": ["The gradients are for atoms at rest. Vzz is the tensor's principal value of largest size. A coupling is the size of eQVzz/h, for the isotope's tabulated quadrupole moment Q (Stone, IAEA, INDC(NDS)-0833, 2021). A site's number counts its element's sites in the structure's order.", "Spin–orbit coupling is left out, which can move the gradients at and beside Au, In and Sn. In our tests it moved some heavy elements' by next to nothing, and Bi's in Bi₂Se₃ by over half."], "caution": "Some of these results are doubtful; see the notes after them.", "structure": {"cell": {"a": 5.804, "b": 6.849, "c": 7.184, "alpha": 104.27, "beta": 110.77, "gamma": 106.3}, "sites": [["Au", "1a", 0, 0, 0], ["Au", "2i", 0.016, 0.3023, 0.3676], ["Au", "2i", 0.1686, 0.1691, 0.7203], ["Au", "2i", 0.2481, 0.5847, 0.9921], ["Au", "2i", 0.4748, 0.3865, 0.2734], ["In", "1d", 0.5, 0, 0], ["Sn", "2i", 0.3094, 0.7636, 0.4037]], "relaxed_in": "r²SCAN", "starting_structure": "a calculated one from the Alexandria database"}, "values": {"sites": {"Au1": {"Vzz_1e21_V_per_m2": 19.7, "asymmetry": 0.2, "Vzz_axis": "at 85° to its shortest bond (to Au)", "isotope": "197Au", "quadrupole_coupling_size_MHz": 260, "highest_NQR_line_MHz": 131}, "Au2": {"Vzz_1e21_V_per_m2": -5.38, "asymmetry": 0.94, "Vzz_axis": "at 45° to its shortest bond (to Au)", "isotope": "197Au", "quadrupole_coupling_size_MHz": 71.2, "highest_NQR_line_MHz": 40.5}, "Au3": {"Vzz_1e21_V_per_m2": 12.9, "asymmetry": 0.15, "Vzz_axis": "at 33° to its shortest bond (to Sn)", "isotope": "197Au", "quadrupole_coupling_size_MHz": 171, "highest_NQR_line_MHz": 85.8}, "Au4": {"Vzz_1e21_V_per_m2": 4.01, "asymmetry": 0.8, "Vzz_axis": "at 68° to its shortest bond (to Sn)", "isotope": "197Au", "quadrupole_coupling_size_MHz": 53.0, "highest_NQR_line_MHz": 29.2}, "Au5": {"Vzz_1e21_V_per_m2": 7.27, "asymmetry": 0.86, "Vzz_axis": "towards a neighbouring Sn", "isotope": "197Au", "quadrupole_coupling_size_MHz": 96.1, "highest_NQR_line_MHz": 53.7}, "In": {"Vzz_1e21_V_per_m2": 12.4, "asymmetry": 0.18, "isotope": "115In", "quadrupole_coupling_size_MHz": 231, "highest_NQR_line_MHz": 38.3}, "Sn": {"Vzz_1e21_V_per_m2": -3.32, "asymmetry": 0.99}}}, "ground_state": {"method": "r²SCAN", "program": "dft", "energy_above_hull_meV_per_atom": 48, "magnetic_order": "none"}, "notes_on_the_results": {"notes": ["At Au4, a coarser mesh of k-points changes the gradient by 7%.", "At Au5, a coarser mesh of k-points changes the gradient by 7%.", "By Löwdin's projections in the DFT code, Au1's d orbitals hold 9.75 electrons, and dxy + dx²−y² − (dxz + dyz)/2 − dz² is −0.04, with z along the axis of Vzz; Au3's d orbitals hold 9.74 electrons, and dxy + dx²−y² − (dxz + dyz)/2 − dz² is +0.01, with z along the axis of Vzz; Au5's d orbitals hold 9.72 electrons, and dxy + dx²−y² − (dxz + dyz)/2 − dz² is +0.01, with z along the axis of Vzz. These counts move charge from anions to cations, so they compare only between sites with like neighbours, and to about 0.03 electron. A positive imbalance makes Vzz more positive, but uneven p orbitals, which aren't counted, often outweigh it.", "The gradient at Au1, Au2, Au3, Au4 and Au5 is less sure than the known error says. Those of linear gold(I) were 11 to 38% too small, and those of square-planar gold(III) up to 1.9 mm/s off, most of all where the measured one is near zero.", "At In and Sn, a coarser mesh of k-points may change the gradient by up to a quarter, or by 0.04 × 10²¹ V/m² where it is small.", "Where the asymmetry is near 1, Vzz's sign and axis say little."]}, "run_times": {"this_property": ["r²SCAN single point with electric field gradients (12 atoms, 891 k-points): 1.8 min on 16 vCPUs (Intel Xeon).", "r²SCAN single point with electric field gradients on a coarser k-mesh as a check (12 atoms, 420 k-points): 40 s on 16 vCPUs (Intel Xeon).", "r²SCAN single point (12 atoms, 420 k-points): 63 s on 16 vCPUs (Intel Xeon).", "Together these used 56 vCPU-minutes."]}}